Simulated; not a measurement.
{"formula": "La8CoIrAu2", "space_group": "P2/m", "property": "Mössbauer parameters", "of": {"nucleus": "197Au"}, "method": {"name": "r²SCAN", "program": "dft", "known_error": "Those of linear gold(I) were 11 to 38% too small, and those of square-planar gold(III) up to 1.9 mm/s off, most of all where the measured one is near zero."}, "notes": ["Spin–orbit coupling is left out, which can move the gradients at and beside Ir and Au. In our tests it moved some heavy elements' by next to nothing, and Bi's in Bi₂Se₃ by over half.", "The line was fitted to shifts from −1.47 to +2.45 mm/s, so one outside that range may be further off.", "The remaining notes are on the crystal's structure and ground state.", "r²SCAN puts the magnetic metals Cr, Fe and Co too low in energy beside many of their compounds, so one that has been made can seem unstable, most of all where that element is among its competing phases."], "caution": "The crystal's structure or ground state is in some doubt; see the notes after the results.", "values": {"sites": {"Au": {"isomer_shift_mm_per_s": null, "quadrupole_splitting_mm_per_s": -2.52, "Vzz_1e21_V_per_m2": -23.7, "asymmetry": 0.03, "Vzz_axis": "at 77° to its shortest bond (to La)"}}}, "structure": {"cell": {"a": 5.686, "b": 9.525, "c": 7.821, "beta": 116}, "sites": [["La", "2m", 0.2046, 0, 0.7775], ["La", "2n", 0.233, 0.5, 0.763], ["La", "4o", 0.2875, 0.2482, 0.2276], ["Co", "1a", 0, 0, 0], ["Ir", "1b", 0, 0.5, 0], ["Au", "2k", 0, 0.249, 0.5]], "relaxed_in": "r²SCAN", "starting_structure": "a calculated one from the Alexandria database"}, "ground_state": {"method": "r²SCAN", "program": "dft", "energy_above_hull_meV_per_atom": 91, "magnetic_order": "none"}, "notes_on_the_results": {"notes": ["The parameters are for atoms at rest. Velocities are for the γ ray of 77.3 keV. The splitting has the sign of eQVzz, for the ground level's tabulated quadrupole moment Q of +547 mb (Stone, IAEA, INDC(NDS)-0833, 2021).", "At Au the isomer shift comes out as +7.67 mm/s.", "By Löwdin's projections in the DFT code, Au's d orbitals hold 9.53 electrons, and dxy + dx²−y² − (dxz + dyz)/2 − dz² is −0.04, with z along the axis of Vzz. These counts move charge from anions to cations, so they compare only between sites with like neighbours, and to about 0.03 electron. A positive imbalance makes Vzz more positive, but uneven p orbitals, which aren't counted, often outweigh it.", "The isomer shift is against a source in Pt, from the density at the nucleus by a straight line that is fitted to the measured shifts of 12 sites. It misses those by nearly a fifth of their range, so the shift isn't given as a value.", "The remaining notes are on the crystal's structure and ground state.", "The crystal's relaxation moved far from the starting structure."]}, "run_times": {"this_property": ["r²SCAN single point with electric field gradients (12 atoms, 528 k-points): 82 s on 16 vCPUs (Intel Xeon).", "r²SCAN single point with electric field gradients on a coarser k-mesh as a check (12 atoms, 240 k-points): 1.9 min on 4 vCPUs (Intel Xeon).", "r²SCAN single point (12 atoms, 240 k-points): 55 s on 16 vCPUs (Intel Xeon).", "Together these used 44 vCPU-minutes."]}}